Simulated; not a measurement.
{"formula": "C15H23AlSi", "space_group": "P-1", "property": "electric field gradients and quadrupole couplings", "method": {"name": "r²SCAN+rVV10", "program": "dft", "known_error": "In our tests on 74 crystals, 83 quadrupole couplings of various elements lay typically 10% from the measured ones, and within 25% four times in five, though small ones can be far off."}, "notes": ["The gradients are for atoms at rest. Vzz is the tensor's principal value of largest size. A coupling is the size of eQVzz/h, for the isotope's tabulated quadrupole moment Q (Stone, IAEA, INDC(NDS)-0833, 2021). A site's number counts its element's sites in the structure's order.", "Our tests had no ²H. Where water or a CH₃, NH₃ or NH₄ group turns, a measured coupling is an average, and can be far smaller.", "The remaining notes are on the crystal's structure and ground state.", "In a crystal of molecules, the gap in r²SCAN+rVV10 was typically 35 to 45% narrower than by G₀W₀ in our tests."], "structure": {"cell": {"a": 9.07, "b": 9.282, "c": 10.426, "alpha": 94.96, "beta": 101.47, "gamma": 118.96}, "sites": [["Al", "2i", 0.119, 0.0616, 0.1159], ["Si", "2i", 0.1273, 0.3795, 0.3378], ["C", "2i", 0.0562, 0.5776, 0.709], ["C", "2i", 0.0873, 0.2404, 0.4622], ["C", "2i", 0.1461, 0.2808, 0.1832], ["C", "2i", 0.1491, 0.1294, 0.9301], ["C", "2i", 0.1856, 0.3707, 0.0865], ["C", "2i", 0.2103, 0.3053, 0.9643], ["C", "2i", 0.2109, 0.0793, 0.8318], ["C", "2i", 0.2729, 0.9626, 0.3348], ["C", "2i", 0.2493, 0.8255, 0.1088], ["C", "2i", 0.2837, 0.9874, 0.1928], ["C", "2i", 0.3093, 0.4161, 0.8916], ["C", "2i", 0.3148, 0.1915, 0.7629], ["C", "2i", 0.3338, 0.5877, 0.4176], ["C", "2i", 0.36, 0.3592, 0.7907], ["C", "2i", 0.4689, 0.1288, 0.2003], ["H", "2i", 0.022, 0.4788, 0.7669], ["H", "2i", 0.0369, 0.8794, 0.5737], ["H", "2i", 0.0836, 0.5352, 0.6203], ["H", "2i", 0.0867, 0.3025, 0.5558], ["H", "2i", 0.1427, 0.863, 0.3358], ["H", "2i", 0.1217, 0.7172, 0.1041], ["H", "2i", 0.1777, 0.6887, 0.7701], ["H", "2i", 0.191, 0.2107, 0.4871], ["H", "2i", 0.1739, 0.9481, 0.8067], ["H", "2i", 0.2111, 0.4998, 0.096], ["H", "2i", 0.3046, 0.0782, 0.4003], ["H", "2i", 0.2536, 0.8362, 0.0057], ["H", "2i", 0.3181, 0.6548, 0.5005], ["H", "2i", 0.3676, 0.9271, 0.3806], ["H", "2i", 0.352, 0.5487, 0.9179], ["H", "2i", 0.3504, 0.7965, 0.1522], ["H", "2i", 0.3576, 0.1473, 0.6863], ["H", "2i", 0.3652, 0.6678, 0.3445], ["H", "2i", 0.4387, 0.4468, 0.736], ["H", "2i", 0.4466, 0.5742, 0.4568], ["H", "2i", 0.4342, 0.9019, 0.7494], ["H", "2i", 0.5022, 0.2502, 0.2576], ["H", "2i", 0.4867, 0.1454, 0.1007]], "relaxed_in": "r²SCAN+rVV10", "starting_structure": "a measured one from the Crystallography Open Database"}, "values": {"sites": {"Al": {"Vzz_1e21_V_per_m2": -5.98, "asymmetry": 0.63, "Vzz_axis": "at 32° to its shortest bond (to C)", "isotope": "27Al", "quadrupole_coupling_size_MHz": 21.2, "highest_NQR_line_MHz": 5.96}, "Si": {"Vzz_1e21_V_per_m2": -0.5, "asymmetry": 0.43}, "C1": {"Vzz_1e21_V_per_m2": -1.18, "asymmetry": 0.07}, "C2": {"Vzz_1e21_V_per_m2": -1.18, "asymmetry": 0.12}, "C3": {"Vzz_1e21_V_per_m2": 4.56, "asymmetry": 0.28}, "C4": {"Vzz_1e21_V_per_m2": 2.71, "asymmetry": 0.65}, "C5": {"Vzz_1e21_V_per_m2": 3.12, "asymmetry": 0.56}, "C6": {"Vzz_1e21_V_per_m2": 3.6, "asymmetry": 0.1}, "C7": {"Vzz_1e21_V_per_m2": 3.62, "asymmetry": 0.06}, "C8": {"Vzz_1e21_V_per_m2": 0.46, "asymmetry": 0.16}, "C9": {"Vzz_1e21_V_per_m2": 0.44, "asymmetry": 0.17}, "C10": {"Vzz_1e21_V_per_m2": -1.96, "asymmetry": 0.06}, "C11": {"Vzz_1e21_V_per_m2": 2.92, "asymmetry": 0.15}, "C12": {"Vzz_1e21_V_per_m2": 2.78, "asymmetry": 0.19}, "C13": {"Vzz_1e21_V_per_m2": -1.2, "asymmetry": 0.08}, "C14": {"Vzz_1e21_V_per_m2": 3.54, "asymmetry": 0.09}, "C15": {"Vzz_1e21_V_per_m2": 0.43, "asymmetry": 0.15}, "H1": {"Vzz_1e21_V_per_m2": 2.86, "asymmetry": 0.03, "isotope": "2H", "quadrupole_coupling_size_MHz": 0.198, "highest_NQR_line_MHz": 0.15}, "H2": {"Vzz_1e21_V_per_m2": 2.89, "asymmetry": 0.03, "isotope": "2H", "quadrupole_coupling_size_MHz": 0.199, "highest_NQR_line_MHz": 0.151}, "H3": {"Vzz_1e21_V_per_m2": 2.89, "asymmetry": 0.03, "isotope": "2H", "quadrupole_coupling_size_MHz": 0.2, "highest_NQR_line_MHz": 0.151}, "H4": {"Vzz_1e21_V_per_m2": 2.87, "asymmetry": 0.03, "isotope": "2H", "quadrupole_coupling_size_MHz": 0.198, "highest_NQR_line_MHz": 0.15}, "H5": {"Vzz_1e21_V_per_m2": 2.78, "asymmetry": 0.02, "isotope": "2H", "quadrupole_coupling_size_MHz": 0.192, "highest_NQR_line_MHz": 0.145}, "H6": {"Vzz_1e21_V_per_m2": 2.8, "asymmetry": 0.02, "isotope": "2H", "quadrupole_coupling_size_MHz": 0.194, "highest_NQR_line_MHz": 0.146}, "H7": {"Vzz_1e21_V_per_m2": 2.9, "asymmetry": 0.02, "isotope": "2H", "quadrupole_coupling_size_MHz": 0.2, "highest_NQR_line_MHz": 0.151}, "H8": {"Vzz_1e21_V_per_m2": 2.89, "asymmetry": 0.03, "isotope": "2H", "quadrupole_coupling_size_MHz": 0.2, "highest_NQR_line_MHz": 0.151}, "H9": {"Vzz_1e21_V_per_m2": 2.85, "asymmetry": 0.05, "isotope": "2H", "quadrupole_coupling_size_MHz": 0.197, "highest_NQR_line_MHz": 0.15}, "H10": {"Vzz_1e21_V_per_m2": 2.7, "asymmetry": 0.06, "isotope": "2H", "quadrupole_coupling_size_MHz": 0.187, "highest_NQR_line_MHz": 0.143}, "H11": {"Vzz_1e21_V_per_m2": 2.81, "asymmetry": 0.03, "isotope": "2H", "quadrupole_coupling_size_MHz": 0.194, "highest_NQR_line_MHz": 0.147}, "H12": {"Vzz_1e21_V_per_m2": 2.8, "asymmetry": 0.03, "isotope": "2H", "quadrupole_coupling_size_MHz": 0.194, "highest_NQR_line_MHz": 0.147}, "H13": {"Vzz_1e21_V_per_m2": 2.85, "asymmetry": 0.03, "isotope": "2H", "quadrupole_coupling_size_MHz": 0.197, "highest_NQR_line_MHz": 0.149}, "H14": {"Vzz_1e21_V_per_m2": 2.7, "asymmetry": 0.02, "isotope": "2H", "quadrupole_coupling_size_MHz": 0.186, "highest_NQR_line_MHz": 0.141}, "H15": {"Vzz_1e21_V_per_m2": 2.86, "asymmetry": 0.07, "isotope": "2H", "quadrupole_coupling_size_MHz": 0.197, "highest_NQR_line_MHz": 0.151}, "H16": {"Vzz_1e21_V_per_m2": 2.69, "asymmetry": 0.03, "isotope": "2H", "quadrupole_coupling_size_MHz": 0.186, "highest_NQR_line_MHz": 0.14}, "H17": {"Vzz_1e21_V_per_m2": 2.88, "asymmetry": 0.06, "isotope": "2H", "quadrupole_coupling_size_MHz": 0.199, "highest_NQR_line_MHz": 0.152}, "H18": {"Vzz_1e21_V_per_m2": 2.87, "asymmetry": 0.03, "isotope": "2H", "quadrupole_coupling_size_MHz": 0.199, "highest_NQR_line_MHz": 0.15}, "H19": {"Vzz_1e21_V_per_m2": 2.87, "asymmetry": 0.05, "isotope": "2H", "quadrupole_coupling_size_MHz": 0.198, "highest_NQR_line_MHz": 0.151}, "H20": {"Vzz_1e21_V_per_m2": 2.89, "asymmetry": 0.03, "isotope": "2H", "quadrupole_coupling_size_MHz": 0.2, "highest_NQR_line_MHz": 0.152}, "H21": {"Vzz_1e21_V_per_m2": 2.7, "asymmetry": 0.03, "isotope": "2H", "quadrupole_coupling_size_MHz": 0.186, "highest_NQR_line_MHz": 0.141}, "H22": {"Vzz_1e21_V_per_m2": 2.78, "asymmetry": 0.02, "isotope": "2H", "quadrupole_coupling_size_MHz": 0.192, "highest_NQR_line_MHz": 0.145}, "H23": {"Vzz_1e21_V_per_m2": 2.76, "asymmetry": 0.02, "isotope": "2H", "quadrupole_coupling_size_MHz": 0.191, "highest_NQR_line_MHz": 0.144}}}, "ground_state": {"method": "r²SCAN+rVV10", "program": "dft", "energy_above_hull_meV_per_atom": 120, "magnetic_order": "none"}, "notes_on_the_results": {"notes": ["By Löwdin's projections, Al's p orbital along the axis of Vzz holds 0.56 electrons, and the two across it 0.40 each on average. These counts move charge from anions to cations, so they compare only between sites with like neighbours, and to about 0.03 electron. In our tests an imbalance of under 0.2 electron followed the gradient poorly.", "The remaining notes are on the crystal's structure and ground state.", "Its volume ends 6% smaller than in the measured structure from which it began. The calculation leaves out thermal and zero-point expansion."]}, "run_times": {"this_property": ["r²SCAN+rVV10 single point with electric field gradients (80 atoms, 60 k-points): 22 s on 16 vCPUs (AMD EPYC).", "r²SCAN+rVV10 single point (80 atoms, 60 k-points): 47 s on 16 vCPUs (AMD EPYC).", "Together these used 18 vCPU-minutes."]}}